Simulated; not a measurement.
{"formula": "SrRhZnGe2", "space_group": "I-4m2", "property": "plasma frequency and Fermi velocity", "method": {"name": "r²SCAN", "program": "The DFT code and BoltzTraP2 26.3.1", "known_error": "In our tests on 28 metals, its plasma frequencies missed the measured ones by 13% in the median and were mostly too high, most of all in the magnets Fe and FeSn, at 1.7 and 2.6 times the measured."}, "notes": ["BoltzTraP2 interpolated the bands from 187 irreducible k-points. The sums over the Fermi surface are at 300 K, without spin–orbit coupling. The plasma frequency is Drude's, unscreened. All electrons are taken to have one mean free path λ, which isn't calculated. Correlations that make electrons heavier are left out."], "values": {"plasma_frequency_eV": 4.69, "rms_fermi_velocity_1e5_m_per_s": 5.6, "resistivity_times_mean_free_path_1e-16_ohm_m2": 13.2, "lowest_plasma_frequency_eV": 4.62, "highest_plasma_frequency_eV": 4.72, "resistivity_times_mean_free_path_along_best_axis_1e-16_ohm_m2": 12.2, "resistivity_times_mean_free_path_along_worst_axis_1e-16_ohm_m2": 15.8}, "structure": {"cell": {"a": 4.237, "c": 10.804}, "sites": [["Sr", "2a", 0, 0, 0], ["Rh", "2c", 0, 0.5, 0.25], ["Zn", "2d", 0, 0.5, 0.75], ["Ge", "4e", 0, 0, 0.3748]], "relaxed_in": "r²SCAN", "starting_structure": "a calculated one from the Alexandria database"}, "ground_state": {"method": "r²SCAN", "program": "dft", "energy_above_hull_meV_per_atom": 87, "magnetic_order": "none"}, "notes_on_the_results": {"notes": ["The plasma frequency is 4.72 eV in the ab plane and 4.62 along c, with a root mean square of 4.69. On their own k-mesh, these sums have 0.52 states per eV and atom at the Fermi level.", "The resistivity times λ is 12.2 × 10⁻¹⁶ Ω m² in the ab plane and 15.8 along c, with a harmonic mean of 13.2."]}, "run_times": {"this_property": ["r²SCAN single point with band energies, 3 runs (5 atoms, 512 k-points): from 11 s (bands at 89 k-points) to 22 s (bands at 320 k-points) on 4 vCPUs (AMD EPYC), summing to 47 s.", "BoltzTraP2, band interpolation and Boltzmann transport, 2 runs (5 atoms, 4 bands): 7 s (89 irreducible k-points) and 7 s (187 irreducible k-points) on 4 vCPUs (Intel Xeon).", "Together these used 4.1 vCPU-minutes."]}}